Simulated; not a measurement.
{"material": "amorphous SiO₂ on InGaAs₂", "family": "amorphous insulators on silicon, germanium and other cubic channels", "design": {"channel": "InGaAs2", "host": "Si", "guest": null, "share": 0.4, "nitrogen": 0}, "what": "one periodic stack of amorphous SiO₂ and InGaAs₂(001), with two interfaces", "formula": "Ga24In24As40O118Si53", "method": "A stack is periodic, with two abrupt interfaces on InGaAs₂(001), and has no native oxide, interlayer, hydrogen or fixed charge. Both of the channel's faces end in Ga and In. The insulator has just enough extra anions to take the electrons of the faces' cut bonds. The channel is an unstrained, ordered cell of eight atoms, and not a random alloy. The insulator was melted and quenched between the faces by the learned potential PET-MAD, with every mass set to 25 u, under restraints that keep the channel whole, its back bonds free of anions, the anions apart and the film unpolarised. Then r²SCAN relaxed it for up to about eight steps at one k-point, with the channel's inner planes held, and lined up the two sides by the potentials at their atoms. The insulator's edges are medians over 6 cells of the glass alone, which PET-MAD quenched and r²SCAN relaxed. They are from PBE0 with 1/ε∞ of exact exchange, in one snapshot of PET-MAD's zero-point and 300 K vibrations. The channel's edges are HSE06's at r²SCAN's lattice, with the valence edge raised as spin–orbit coupling raises r²SCAN's. The code is our DFT code, but for the channel's lattice and spin–orbit shift and the glass's ε∞, which are VASP's.", "check_against_measurements": {"summary": "This method failed its check, against internal photoemission from one group on 12 channels and photoemission from seven groups on silicon. Between channels, a change in the insulator's conduction edge over the channel's valence edge was 0.68 eV off (root mean square), where 0.5 was allowed and predicting no change gives 0.70. A change of insulator was 0.69 eV off for electrons, against 0.64, and 0.87 for holes, against 0.92. Without silica, both were about twice as far off as predicting no change. Against internal photoemission, the conduction edges of insulators other than silica lay 0.5 eV too low on silicon, on average, and 0.5 eV too high on germanium. Barriers for holes were 0.7 eV too high on average, and Al₂O₃'s and HfO₂'s on silicon 0.9 to 2.3 eV too high. Nine of the alloy channels weren't compared, SiGe among them. The channel's gap, which the barrier for electrons subtracts, is unchecked, as are the density, the permittivity and the bonds.", "properties": {}}, "caveats": ["The potential feels no long-range field, and it sets where the ions near the interface end up, and so the interface's dipole. Melting eight pairs again in r²SCAN moved their mean barriers by up to 0.7 eV, and the standard errors leave that out.", "A stack has a gap if r²SCAN gives it over 0.3 eV at its one k-point. The others are averaged in, and the mean is unsound if they are the majority.", "By our own rule, a cell is partly crystallised if its cations' strongest Bragg peak is over half a perfect crystal's. Glassy ones have 0.15 to 0.4 of it, and some lie between.", "The hybrid's gaps of these glasses can miss those of real films by about 2 eV either way. Silica's is 9.9 eV against a measured 8.9 (Afanas'ev and Stesmans, 2000)."], "this_stack": {"electron_barrier_ev": 4.661, "hole_barrier_ev": 4.648, "r2scan_gap_at_one_k_point_ev": 1.413}, "mean_of_all_stacks": {"electron_barrier_ev": 4.735, "hole_barrier_ev": 4.574, "percent_with_a_gap": 90.0}, "partly_crystallised": false, "strongest_bragg_peak_of_the_cations": 0.191, "mean_atom_of_the_channel_faces": {"bonds_to_insulator_anions": 2.125, "bonds_to_insulator_cations": 0.25, "bonds_along_the_face": 0.0, "share_with_under_four_bonds": 0.062}, "largest_force_left_ev_angstrom": 0.112, "quench_ps": 13.8, "structure_from_learned_potential": {"lattice_angstrom": [[11.782, 0.0, 0.0], [0.0, 11.782, 0.0], [0.0, 0.0, 34.211]], "sites_fractional": [["Ga", 0.0057, 0.0221, 0.4248], ["In", 0.2125, 0.2564, 0.4257], ["Ga", 0.9719, 0.5663, 0.4527], ["In", 0.2317, 0.7309, 0.4396], ["Ga", 0.4487, 0.1176, 0.4464], ["In", 0.7248, 0.2427, 0.44], ["Ga", 0.5138, 0.5243, 0.4214], ["In", 0.7388, 0.7617, 0.4078], ["As", 0.0918, 0.3957, 0.387], ["As", 0.368, 0.1421, 0.3837], ["As", 0.1189, 0.8727, 0.3908], ["As", 0.3725, 0.6333, 0.3849], ["As", 0.6136, 0.3679, 0.387], ["As", 0.8718, 0.1357, 0.3876], ["As", 0.5873, 0.8961, 0.3844], ["As", 0.894, 0.62, 0.3888], ["Ga", 0.0006, 0.2534, 0.3449], ["In", 0.2489, 0.9934, 0.3441], ["Ga", 0.0066, 0.7515, 0.3446], ["In", 0.2451, 0.4927, 0.3443], ["Ga", 0.4995, 0.2532, 0.3426], ["In", 0.746, 0.9976, 0.3446], ["Ga", 0.5012, 0.7543, 0.343], ["In", 0.7493, 0.4933, 0.3449], ["As", 0.1151, 0.125, 0.3013], ["As", 0.385, 0.375, 0.3013], ["As", 0.1151, 0.625, 0.3013], ["As", 0.385, 0.875, 0.3013], ["As", 0.6151, 0.125, 0.3013], ["As", 0.885, 0.375, 0.3013], ["As", 0.6151, 0.625, 0.3013], ["As", 0.885, 0.875, 0.3013], ["Ga", 0.0, 0.0, 0.2583], ["In", 0.25, 0.25, 0.2583], ["Ga", 0.0, 0.5, 0.2583], ["In", 0.25, 0.75, 0.2583], ["Ga", 0.5, 0.0, 0.2583], ["In", 0.75, 0.25, 0.2583], ["Ga", 0.5, 0.5, 0.2583], ["In", 0.75, 0.75, 0.2583], ["As", 0.1151, 0.375, 0.2152], ["As", 0.385, 0.125, 0.2152], ["As", 0.1151, 0.875, 0.2152], ["As", 0.385, 0.625, 0.2152], ["As", 0.6151, 0.375, 0.2152], ["As", 0.885, 0.125, 0.2152], ["As", 0.6151, 0.875, 0.2152], ["As", 0.885, 0.625, 0.2152], ["Ga", 0.0, 0.25, 0.1722], ["In", 0.25, 0.0, 0.1722], ["Ga", 0.0, 0.75, 0.1722], ["In", 0.25, 0.5, 0.1722], ["Ga", 0.5, 0.25, 0.1722], ["In", 0.75, 0.0, 0.1722], ["Ga", 0.5, 0.75, 0.1722], ["In", 0.75, 0.5, 0.1722], ["As", 0.1151, 0.125, 0.1291], ["As", 0.385, 0.375, 0.1291], ["As", 0.1151, 0.625, 0.1291], ["As", 0.385, 0.875, 0.1291], ["As", 0.6151, 0.125, 0.1291], ["As", 0.885, 0.375, 0.1291], ["As", 0.6151, 0.625, 0.1291], ["As", 0.885, 0.875, 0.1291], ["Ga", 0.0081, 0.99, 0.0854], ["In", 0.2664, 0.2367, 0.0874], ["Ga", 0.0052, 0.4941, 0.0874], ["In", 0.2531, 0.7498, 0.0869], ["Ga", 0.4975, 0.0037, 0.0879], ["In", 0.756, 0.2425, 0.0839], ["Ga", 0.5098, 0.49, 0.0869], ["In", 0.7535, 0.746, 0.0864], ["As", 0.1376, 0.3716, 0.0489], ["As", 0.389, 0.1164, 0.0388], ["As", 0.1249, 0.8674, 0.0397], ["As", 0.3887, 0.6152, 0.0482], ["As", 0.6094, 0.3587, 0.0412], ["As", 0.899, 0.1122, 0.0409], ["As", 0.6145, 0.8799, 0.0492], ["As", 0.8794, 0.6066, 0.0443], ["Ga", 0.0262, 0.2458, 0.0076], ["In", 0.2362, 0.0164, 0.9932], ["Ga", 0.0173, 0.7089, 0.0051], ["In", 0.2556, 0.5051, 0.0022], ["Ga", 0.5289, 0.2084, 0.9928], ["In", 0.7327, 0.0078, 0.0026], ["Ga", 0.4886, 0.7551, 0.0114], ["In", 0.767, 0.4528, 0.0009], ["Si", 0.6646, 0.4334, 0.7121], ["Si", 0.1569, 0.5412, 0.8409], ["O", 0.8459, 0.2415, 0.7069], ["Si", 0.8406, 0.1217, 0.5246], ["Si", 0.4668, 0.5805, 0.6858], ["Si", 0.1784, 0.5293, 0.5564], ["O", 0.6301, 0.5967, 0.5891], ["Si", 0.4144, 0.2513, 0.904], ["O", 0.4266, 0.663, 0.777], ["Si", 0.6132, 0.5654, 0.5441], ["Si", 0.5657, 0.1902, 0.8303], ["Si", 0.0704, 0.3546, 0.6443], ["O", 0.2414, 0.5222, 0.8778], ["O", 0.2358, 0.5197, 0.5988], ["O", 0.0871, 0.5673, 0.9818], ["O", 0.1528, 0.0833, 0.6177], ["O", 0.747, 0.5196, 0.7348], ["O", 0.2716, 0.4806, 0.5257], ["Si", 0.2186, 0.1848, 0.7916], ["O", 0.5591, 0.2173, 0.5943], ["O", 0.6138, 0.9795, 0.7263], ["O", 0.9431, 0.3738, 0.9861], ["Si", 0.2367, 0.9275, 0.5359], ["Si", 0.025, 0.4576, 0.959], ["Si", 0.1528, 0.2424, 0.9284], ["O", 0.3293, 0.2195, 0.6029], ["Si", 0.033, 0.1334, 0.8575], ["O", 0.4992, 0.6925, 0.8436], ["O", 0.674, 0.6628, 0.5192], ["Si", 0.0811, 0.7428, 0.5163], ["O", 0.7295, 0.475, 0.9438], ["O", 0.936, 0.3277, 0.6458], ["Si", 0.0767, 0.571, 0.697], ["O", 0.1158, 0.309, 0.6006], ["O", 0.98, 0.1502, 0.5219], ["O", 0.6144, 0.7518, 0.9035], ["Si", 0.6848, 0.1565, 0.5984], ["Si", 0.871, 0.8017, 0.9379], ["Si", 0.4468, 0.7535, 0.7428], ["O", 0.5752, 0.8118, 0.607], ["O", 0.0234, 0.0089, 0.8764], ["O", 0.605, 0.6302, 0.4456], ["O", 0.7279, 0.403, 0.6709], ["O", 0.3721, 0.9204, 0.5338], ["O", 0.749, 0.1183, 0.7624], ["O", 0.582, 0.7596, 0.7353], ["Si", 0.9848, 0.4344, 0.5146], ["O", 0.5406, 0.9206, 0.9477], ["O", 0.5956, 0.9297, 0.5424], ["Si", 0.6309, 0.8148, 0.945], ["Si", 0.8873, 0.7357, 0.7217], ["Si", 0.1974, 0.408, 0.762], ["O", 0.1942, 0.9005, 0.7236], ["O", 0.6083, 0.7234, 0.979], ["O", 0.0161, 0.8323, 0.8232], ["Si", 0.1995, 0.2125, 0.6205], ["O", 0.4847, 0.1816, 0.8693], ["O", 0.5434, 0.2386, 0.4661], ["O", 0.3372, 0.4044, 0.7581], ["Si", 0.8247, 0.2619, 0.8299], ["Si", 0.8963, 0.8898, 0.5612], ["Si", 0.8143, 0.2953, 0.6643], ["O", 0.6694, 0.1554, 0.9855], ["O", 0.8376, 0.2993, 0.7842], ["Si", 0.439, 0.3007, 0.4891], ["Si", 0.8149, 0.5552, 0.9209], ["O", 0.7347, 0.8016, 0.4655], ["O", 0.1291, 0.14, 0.824], ["O", 0.0619, 0.2148, 0.8944], ["O", 0.2699, 0.0716, 0.7692], ["O", 0.4817, 0.5602, 0.5307], ["O", 0.9906, 0.8263, 0.7181], ["O", 0.0612, 0.459, 0.5518], ["Si", 0.4877, 0.7123, 0.8892], ["Si", 0.6554, 0.0229, 0.7707], ["Si", 0.2706, 0.9347, 0.7612], ["O", 0.5382, 0.4878, 0.7108], ["O", 0.6955, 0.2273, 0.8416], ["O", 0.3166, 0.9935, 0.9413], ["Si", 0.3754, 0.5389, 0.5021], ["O", 0.8444, 0.9865, 0.5339], ["Si", 0.3514, 0.4932, 0.9063], ["Si", 0.4052, 0.3602, 0.7976], ["Si", 0.1515, 0.7936, 0.8278], ["O", 0.8734, 0.3664, 0.8555], ["O", 0.4474, 0.48, 0.8177], ["O", 0.141, 0.6577, 0.5471], ["O", 0.4285, 0.4353, 0.4729], ["O", 0.4135, 0.3814, 0.8885], ["O", 0.113, 0.8839, 0.6529], ["O", 0.0244, 0.5365, 0.8534], ["O", 0.4428, 0.5955, 0.9074], ["Si", 0.8937, 0.4994, 0.8463], ["O", 0.2292, 0.873, 0.801], ["O", 0.0043, 0.9688, 0.4752], ["Si", 0.3655, 0.5204, 0.6141], ["O", 0.1663, 0.2663, 0.6645], ["O", 0.9706, 0.814, 0.969], ["Si", 0.7636, 0.5864, 0.7755], ["O", 0.8314, 0.7019, 0.7637], ["O", 0.333, 0.2273, 0.4715], ["O", 0.1585, 0.2739, 0.7608], ["O", 0.8552, 0.5239, 0.8025], ["O", 0.3714, 0.5114, 0.6611], ["O", 0.3147, 0.2624, 0.814], ["O", 0.9456, 0.6176, 0.704], ["Si", 0.7832, 0.4333, 0.5044], ["O", 0.4198, 0.6433, 0.6023], ["O", 0.1953, 0.898, 0.5797], ["O", 0.9459, 0.5121, 0.9266], ["O", 0.491, 0.0084, 0.4777], ["O", 0.333, 0.6425, 0.4773], ["Si", 0.6787, 0.8555, 0.7337], ["O", 0.4718, 0.2385, 0.9458], ["O", 0.8844, 0.54, 0.5026], ["O", 0.5135, 0.793, 0.4901], ["O", 0.8126, 0.6794, 0.9411], ["O", 0.5642, 0.6417, 0.6592], ["O", 0.3935, 0.8778, 0.7509], ["O", 0.7488, 0.2072, 0.6363], ["O", 0.1037, 0.1388, 0.4531], ["O", 0.6666, 0.0213, 0.606], ["O", 0.1468, 0.8223, 0.8754], ["O", 0.7798, 0.1442, 0.4839], ["O", 0.982, 0.9431, 0.594], ["O", 0.9094, 0.158, 0.8395], ["O", 0.1831, 0.6633, 0.8206], ["O", 0.1475, 0.6897, 0.6911], ["O", 0.4007, 0.8127, 0.9023], ["O", 0.0663, 0.683, 0.4728], ["Si", 0.4027, 0.8888, 0.9422], ["O", 0.9693, 0.7955, 0.5363], ["O", 0.1275, 0.1702, 0.97], ["O", 0.64, 0.5929, 0.7964], ["O", 0.5729, 0.0696, 0.8055], ["O", 0.8054, 0.5683, 0.8743], ["O", 0.3971, 0.6837, 0.7057], ["O", 0.0813, 0.4855, 0.6593], ["O", 0.7813, 0.8382, 0.581], ["Si", 0.6569, 0.9005, 0.5837], ["O", 0.7781, 0.809, 0.7042], ["O", 0.7152, 0.8986, 0.7786], ["O", 0.1837, 0.8323, 0.5055], ["O", 0.7502, 0.406, 0.4609], ["O", 0.132, 0.4932, 0.7321], ["Si", 0.1131, 0.8245, 0.696], ["O", 0.4386, 0.4134, 0.5977], ["O", 0.2775, 0.222, 0.9106], ["Si", 0.0676, 0.0772, 0.4953], ["O", 0.4385, 0.2902, 0.5358], ["Si", 0.4417, 0.2819, 0.5836], ["O", 0.9135, 0.8273, 0.8944], ["Si", 0.6308, 0.7259, 0.4801], ["Si", 0.7735, 0.2438, 0.7471], ["Si", 0.0179, 0.8755, 0.8691], ["O", 0.3204, 0.4686, 0.9507], ["Si", 0.1095, 0.9531, 0.6122], ["O", 0.7664, 0.1765, 0.5608], ["Si", 0.4939, 0.9149, 0.5111], ["O", 0.121, 0.3726, 0.942], ["O", 0.5199, 0.2847, 0.7993], ["Si", 0.5066, 0.602, 0.8087], ["O", 0.1808, 0.0464, 0.521], ["O", 0.6794, 0.4479, 0.5344], ["Si", 0.5493, 0.6798, 0.6145], ["O", 0.8804, 0.3481, 0.5232], ["O", 0.0483, 0.438, 0.473], ["O", 0.1729, 0.45, 0.8064], ["O", 0.659, 0.315, 0.7364], ["O", 0.7572, 0.882, 0.9495], ["O", 0.3729, 0.8165, 0.9819]]}, "structure_after_r2scan": {"lattice_angstrom": [[11.782, 0.0, 0.0], [0.0, 11.782, 0.0], [0.0, 0.0, 34.211]], "sites_fractional": [["Ga", 0.0021, 0.027, 0.425], ["In", 0.206, 0.2659, 0.4277], ["Ga", 0.9674, 0.5754, 0.4535], ["In", 0.2278, 0.7394, 0.4401], ["Ga", 0.4454, 0.1262, 0.4463], ["In", 0.7213, 0.2531, 0.4403], ["Ga", 0.5102, 0.5334, 0.4208], ["In", 0.7349, 0.7682, 0.4093], ["As", 0.0868, 0.3995, 0.3867], ["As", 0.3621, 0.152, 0.3841], ["As", 0.1157, 0.8777, 0.3912], ["As", 0.3686, 0.641, 0.385], ["As", 0.6082, 0.3735, 0.3874], ["As", 0.8687, 0.1416, 0.3882], ["As", 0.5839, 0.8989, 0.3842], ["As", 0.8893, 0.6277, 0.3898], ["Ga", 0.0005, 0.2528, 0.3448], ["In", 0.2507, 0.9959, 0.3448], ["Ga", 0.006, 0.753, 0.3446], ["In", 0.2455, 0.4938, 0.3449], ["Ga", 0.4989, 0.2537, 0.3424], ["In", 0.7464, 0.9991, 0.3451], ["Ga", 0.502, 0.7554, 0.3426], ["In", 0.7496, 0.4947, 0.3455], ["As", 0.1151, 0.125, 0.3013], ["As", 0.385, 0.375, 0.3013], ["As", 0.1151, 0.625, 0.3013], ["As", 0.385, 0.875, 0.3013], ["As", 0.6151, 0.125, 0.3013], ["As", 0.885, 0.375, 0.3013], ["As", 0.6151, 0.625, 0.3013], ["As", 0.885, 0.875, 0.3013], ["Ga", 0.0, 0.0, 0.2583], ["In", 0.25, 0.25, 0.2583], ["Ga", 0.0, 0.5, 0.2583], ["In", 0.25, 0.75, 0.2583], ["Ga", 0.5, 0.0, 0.2583], ["In", 0.75, 0.25, 0.2583], ["Ga", 0.5, 0.5, 0.2583], ["In", 0.75, 0.75, 0.2583], ["As", 0.1151, 0.375, 0.2152], ["As", 0.385, 0.125, 0.2152], ["As", 0.1151, 0.875, 0.2152], ["As", 0.385, 0.625, 0.2152], ["As", 0.6151, 0.375, 0.2152], ["As", 0.885, 0.125, 0.2152], ["As", 0.6151, 0.875, 0.2152], ["As", 0.885, 0.625, 0.2152], ["Ga", 0.0, 0.25, 0.1722], ["In", 0.25, 0.0, 0.1722], ["Ga", 0.0, 0.75, 0.1722], ["In", 0.25, 0.5, 0.1722], ["Ga", 0.5, 0.25, 0.1722], ["In", 0.75, 0.0, 0.1722], ["Ga", 0.5, 0.75, 0.1722], ["In", 0.75, 0.5, 0.1722], ["As", 0.1151, 0.125, 0.1291], ["As", 0.385, 0.375, 0.1291], ["As", 0.1151, 0.625, 0.1291], ["As", 0.385, 0.875, 0.1291], ["As", 0.6151, 0.125, 0.1291], ["As", 0.885, 0.375, 0.1291], ["As", 0.6151, 0.625, 0.1291], ["As", 0.885, 0.875, 0.1291], ["Ga", 0.0057, 0.992, 0.0853], ["In", 0.2636, 0.2394, 0.0871], ["Ga", 0.0027, 0.4964, 0.0873], ["In", 0.2516, 0.7513, 0.0866], ["Ga", 0.4953, 0.0056, 0.0875], ["In", 0.7535, 0.2448, 0.0841], ["Ga", 0.507, 0.4923, 0.0869], ["In", 0.7513, 0.748, 0.0864], ["As", 0.1338, 0.3749, 0.0487], ["As", 0.3866, 0.1192, 0.0385], ["As", 0.1217, 0.8701, 0.0397], ["As", 0.3863, 0.6167, 0.0474], ["As", 0.6055, 0.3604, 0.0413], ["As", 0.8952, 0.1147, 0.0408], ["As", 0.6128, 0.8822, 0.0489], ["As", 0.876, 0.6087, 0.0442], ["Ga", 0.0207, 0.2505, 0.0077], ["In", 0.2313, 0.02, 0.9936], ["Ga", 0.0119, 0.7147, 0.0055], ["In", 0.2485, 0.5097, 0.0018], ["Ga", 0.5258, 0.2128, 0.9921], ["In", 0.7294, 0.0116, 0.0021], ["Ga", 0.4831, 0.7609, 0.0113], ["In", 0.762, 0.4568, 0.0012], ["Si", 0.6566, 0.4421, 0.7125], ["Si", 0.148, 0.5461, 0.841], ["O", 0.8364, 0.2486, 0.7073], ["Si", 0.8338, 0.1315, 0.5251], ["Si", 0.4593, 0.5888, 0.6861], ["Si", 0.17, 0.5392, 0.5572], ["O", 0.6215, 0.6034, 0.5894], ["Si", 0.4062, 0.2564, 0.9041], ["O", 0.4173, 0.6656, 0.7764], ["Si", 0.6041, 0.574, 0.5442], ["Si", 0.5563, 0.1949, 0.8304], ["Si", 0.0624, 0.3623, 0.6448], ["O", 0.2333, 0.5272, 0.8776], ["O", 0.2271, 0.5295, 0.5997], ["O", 0.0804, 0.5716, 0.9819], ["O", 0.1452, 0.0918, 0.6195], ["O", 0.7391, 0.528, 0.7353], ["O", 0.2626, 0.4883, 0.5268], ["Si", 0.2092, 0.19, 0.7919], ["O", 0.5513, 0.2266, 0.5953], ["O", 0.6043, 0.9847, 0.7266], ["O", 0.937, 0.3781, 0.9866], ["Si", 0.2303, 0.937, 0.5367], ["Si", 0.018, 0.4623, 0.9593], ["Si", 0.145, 0.2472, 0.9284], ["O", 0.3215, 0.2278, 0.6038], ["Si", 0.0237, 0.1379, 0.8578], ["O", 0.4875, 0.6993, 0.8429], ["O", 0.6642, 0.6729, 0.52], ["Si", 0.0744, 0.7531, 0.5168], ["O", 0.7218, 0.4774, 0.9441], ["O", 0.9284, 0.3349, 0.6468], ["Si", 0.0682, 0.5774, 0.6975], ["O", 0.1071, 0.3157, 0.6012], ["O", 0.9732, 0.1597, 0.5224], ["O", 0.6055, 0.758, 0.9025], ["Si", 0.6766, 0.1651, 0.5987], ["Si", 0.8619, 0.8051, 0.9384], ["Si", 0.4385, 0.7595, 0.7434], ["O", 0.5692, 0.8194, 0.6078], ["O", 0.0135, 0.013, 0.8762], ["O", 0.6007, 0.6385, 0.4458], ["O", 0.7199, 0.4109, 0.6714], ["O", 0.3657, 0.9303, 0.5342], ["O", 0.7373, 0.126, 0.7622], ["O", 0.5743, 0.7653, 0.7367], ["Si", 0.977, 0.4454, 0.516], ["O", 0.5322, 0.9252, 0.9476], ["O", 0.589, 0.9352, 0.5426], ["Si", 0.6223, 0.8194, 0.9443], ["Si", 0.8788, 0.7419, 0.7224], ["Si", 0.1887, 0.4131, 0.7621], ["O", 0.1862, 0.9042, 0.7248], ["O", 0.5992, 0.7269, 0.9777], ["O", 0.0071, 0.837, 0.8234], ["Si", 0.1921, 0.2207, 0.6215], ["O", 0.4759, 0.1861, 0.8693], ["O", 0.5385, 0.2474, 0.4669], ["O", 0.3285, 0.409, 0.7582], ["Si", 0.8156, 0.2671, 0.8303], ["Si", 0.8899, 0.8995, 0.5621], ["Si", 0.8059, 0.303, 0.6647], ["O", 0.6647, 0.1575, 0.9841], ["O", 0.8285, 0.3051, 0.7847], ["Si", 0.4328, 0.3066, 0.49], ["Si", 0.8069, 0.5588, 0.9215], ["O", 0.7266, 0.8117, 0.4668], ["O", 0.1192, 0.1455, 0.824], ["O", 0.0538, 0.2184, 0.8946], ["O", 0.2609, 0.0767, 0.7697], ["O", 0.4723, 0.5683, 0.5315], ["O", 0.9818, 0.8327, 0.7183], ["O", 0.0522, 0.4693, 0.5535], ["Si", 0.4788, 0.7179, 0.8887], ["Si", 0.6457, 0.0293, 0.7707], ["Si", 0.2622, 0.9397, 0.7623], ["O", 0.5304, 0.4965, 0.7113], ["O", 0.6862, 0.2317, 0.8415], ["O", 0.3093, 0.9987, 0.9412], ["Si", 0.3669, 0.5441, 0.5027], ["O", 0.8381, 0.9967, 0.535], ["Si", 0.3436, 0.4982, 0.9058], ["Si", 0.396, 0.365, 0.7978], ["Si", 0.1423, 0.7984, 0.8284], ["O", 0.8633, 0.3717, 0.856], ["O", 0.4388, 0.4848, 0.8177], ["O", 0.1333, 0.6674, 0.5477], ["O", 0.4198, 0.4404, 0.4744], ["O", 0.4052, 0.386, 0.888], ["O", 0.1059, 0.8911, 0.6538], ["O", 0.0157, 0.5408, 0.8537], ["O", 0.4355, 0.6, 0.9066], ["Si", 0.8847, 0.5046, 0.8468], ["O", 0.2205, 0.8785, 0.802], ["O", 0.9979, 0.9767, 0.4759], ["Si", 0.357, 0.5293, 0.6146], ["O", 0.1594, 0.2763, 0.6652], ["O", 0.9603, 0.8192, 0.9699], ["Si", 0.7552, 0.5934, 0.7762], ["O", 0.8234, 0.7092, 0.7647], ["O", 0.328, 0.2318, 0.4721], ["O", 0.1496, 0.2791, 0.761], ["O", 0.8461, 0.5295, 0.803], ["O", 0.3638, 0.5196, 0.6615], ["O", 0.3053, 0.2675, 0.8142], ["O", 0.9375, 0.6238, 0.7051], ["Si", 0.7769, 0.4443, 0.5046], ["O", 0.4116, 0.6523, 0.603], ["O", 0.1898, 0.9079, 0.5808], ["O", 0.9379, 0.5168, 0.9272], ["O", 0.4861, 0.0176, 0.4784], ["O", 0.3243, 0.6467, 0.4774], ["Si", 0.6702, 0.8616, 0.7344], ["O", 0.4647, 0.2437, 0.9457], ["O", 0.8777, 0.5505, 0.5037], ["O", 0.5039, 0.8009, 0.4899], ["O", 0.804, 0.6829, 0.9418], ["O", 0.5569, 0.6493, 0.6595], ["O", 0.3857, 0.8834, 0.7525], ["O", 0.7407, 0.2151, 0.6367], ["O", 0.098, 0.1459, 0.4536], ["O", 0.658, 0.0299, 0.6062], ["O", 0.1369, 0.8263, 0.8759], ["O", 0.7745, 0.1544, 0.4844], ["O", 0.9757, 0.9528, 0.595], ["O", 0.9002, 0.1634, 0.8397], ["O", 0.1732, 0.6684, 0.8207], ["O", 0.1389, 0.6961, 0.6917], ["O", 0.3913, 0.8168, 0.9027], ["O", 0.0589, 0.6936, 0.4734], ["Si", 0.3948, 0.8935, 0.9424], ["O", 0.9634, 0.806, 0.5372], ["O", 0.1208, 0.1755, 0.97], ["O", 0.6313, 0.5989, 0.797], ["O", 0.5628, 0.0744, 0.8055], ["O", 0.7973, 0.5735, 0.8749], ["O", 0.3898, 0.6935, 0.7054], ["O", 0.0723, 0.4935, 0.6595], ["O", 0.7752, 0.8477, 0.5819], ["Si", 0.65, 0.9084, 0.5841], ["O", 0.7693, 0.8144, 0.705], ["O", 0.7079, 0.9063, 0.7788], ["O", 0.1782, 0.8414, 0.5064], ["O", 0.748, 0.4173, 0.4607], ["O", 0.1232, 0.4985, 0.7324], ["Si", 0.1048, 0.8308, 0.6966], ["O", 0.4292, 0.4219, 0.598], ["O", 0.2697, 0.2272, 0.9107], ["Si", 0.0602, 0.0857, 0.4957], ["O", 0.4304, 0.2956, 0.5366], ["Si", 0.4335, 0.2901, 0.5843], ["O", 0.9052, 0.8302, 0.8949], ["Si", 0.6226, 0.7352, 0.4805], ["Si", 0.7639, 0.2514, 0.7474], ["Si", 0.0081, 0.8795, 0.8693], ["O", 0.313, 0.4732, 0.9502], ["Si", 0.103, 0.9617, 0.6131], ["O", 0.7582, 0.1859, 0.5612], ["Si", 0.4871, 0.9229, 0.5113], ["O", 0.1129, 0.3775, 0.9416], ["O", 0.5104, 0.289, 0.7993], ["Si", 0.4973, 0.607, 0.8086], ["O", 0.1725, 0.055, 0.522], ["O", 0.6707, 0.4574, 0.5337], ["Si", 0.5417, 0.6875, 0.6148], ["O", 0.8726, 0.3588, 0.5242], ["O", 0.0435, 0.4485, 0.4749], ["O", 0.1639, 0.4547, 0.8066], ["O", 0.6504, 0.324, 0.737], ["O", 0.7485, 0.8859, 0.949], ["O", 0.3655, 0.8229, 0.9826]]}, "definitions": "The barrier for holes is the channel's valence edge less the insulator's, and that for electrons is the insulator's conduction edge less the channel's. By our own rule, the glass's valence edge passes over one filled level for every 20 anions, which in oxides usually puts it 0.2 to 0.7 eV under the highest, and with nitrogen can put it further. Its conduction edge passes over up to as many empty levels that are spread over fewer than ten atoms.", "run_times": ["r²SCAN and HSE06 on the channel's crystal in our DFT code (8 atoms): 279 s on 16 vCPUs (AMD EPYC).", "melt, quench and vibrations of the glass with PET-MAD, 6 runs (117 atoms): 2,438 to 2,602 s each on 4 vCPUs (AMD EPYC).", "r²SCAN relaxation of the glass in our DFT code, 6 runs (117 atoms): 114 to 294 s each on 16 vCPUs (AMD EPYC, Intel Xeon).", "levels of the glass in our DFT code, once with HSE06 and twice with dielectric-dependent PBE0, 6 runs (117 atoms): 205 to 374 s each on 16 vCPUs (AMD EPYC, Intel Xeon).", "melt and quench of the insulator on the channel with PET-MAD, 10 runs (259 atoms): 742 to 1,656 s each on 16 vCPUs (AMD EPYC, Intel Xeon).", "r²SCAN relaxation of the stack in our DFT code, 10 runs (259 atoms): 201 to 949 s each on 16 vCPUs (AMD EPYC)."]}